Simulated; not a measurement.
{"material": "amorphous Ti₄₂Te₅₈ oxide", "nominal_atomic_percent": {"O": 66.67, "Te": 19.33, "Ti": 14.0}, "how_its_cells_were_made": "The learned potential PET-MAD-S 1.6 cooled 6 melts of about 100 atoms (starting temperature 2900 to 3200 K) at 64 to 71 K/ps, with its pressure corrected to DFT's, to 45% of their starting temperature, and then to 300 K in a few ps. VASP, in r²SCAN+rVV10 without spin, then relaxed each glass's atoms and volume at 0 K. Springs kept the hot anions from pairing. So fast a quench leaves more disorder than a real glass has, and the composition may really crystallise or unmix.", "cell": "Number 6 of 6. One cell's values scatter about the glass's.", "atoms_in_the_cell": {"O": 68, "Te": 20, "Ti": 14}, "structure": {"method": "A learned potential's quench, last relaxed in r²SCAN+rVV10 by our DFT code.", "cubic_cell_side_angstrom": 11.291, "positions_angstrom": {"O": [[1.08, 4.35, 7.97], [6.17, 4.97, 2.43], [4.18, 6.49, 3.96], [1.99, 5.43, 5.43], [2.07, 5.5, 2.1], [1.36, 8.41, 10.41], [10.68, 0.19, 10.09], [1.04, 0.38, 7.17], [4.3, 6.42, 6.64], [1.24, 2.99, 3.09], [3.98, 1.17, 10.76], [3.75, 0.47, 6.78], [6.77, 2.02, 1.53], [0.96, 7.89, 3.39], [10.92, 4.8, 1.42], [9.18, 7.63, 5.83], [1.42, 2.25, 9.67], [5.95, 7.98, 8.91], [3.08, 3.25, 5.94], [9.77, 8.93, 9.5], [10.83, 4.09, 10.19], [3.41, 1.41, 2.06], [7.63, 9.31, 7.26], [10.06, 10.47, 7.54], [1.89, 0.98, 4.56], [8.51, 3.98, 1.81], [5.6, 4.45, 5.73], [3.83, 4.05, 3.43], [3.01, 7.87, 1.06], [11.24, 8.17, 7.53], [10.21, 2.03, 8.23], [7.87, 9.42, 1.65], [8.29, 0.2, 0.61], [10.46, 0.2, 4.93], [7.8, 0.56, 3.56], [8.97, 6.9, 1.85], [0.11, 2.46, 5.84], [8.51, 1.09, 6.3], [11.28, 0.29, 2.65], [9.8, 2.76, 3.93], [2.06, 6.8, 8.21], [7.71, 7.98, 11.01], [10.8, 4.94, 5.67], [3.96, 9.72, 10.42], [10.31, 9.77, 0.59], [9.89, 9.03, 3.6], [5.63, 6.04, 10.81], [8.43, 5.49, 10.67], [2.6, 9.35, 7.25], [8.25, 4.87, 4.43], [1.8, 0.03, 11.24], [3.56, 10.12, 4.61], [6.23, 10.88, 5.57], [11.12, 1.88, 0.58], [5.78, 9.86, 3.01], [4.05, 4.04, 0.71], [6.31, 5.29, 8.39], [1.17, 9.72, 1.84], [8.45, 6.93, 8.36], [8.83, 2.64, 10.73], [4.63, 1.73, 4.56], [3.84, 2.42, 8.47], [7.56, 7.67, 3.78], [5.66, 11.18, 0.8], [1.0, 9.65, 5.26], [6.32, 3.46, 10.5], [7.44, 10.4, 9.76], [1.94, 5.47, 10.54]], "Te": [[8.26, 10.93, 5.16], [4.16, 5.52, 2.17], [7.16, 1.7, 10.94], [0.65, 5.73, 9.25], [5.25, 9.43, 4.74], [7.24, 7.59, 1.77], [3.67, 11.09, 0.84], [1.26, 3.91, 1.32], [9.36, 3.74, 5.51], [1.64, 7.86, 6.62], [3.19, 8.0, 10.37], [11.29, 9.96, 8.96], [2.78, 1.03, 9.25], [4.74, 4.44, 10.27], [9.43, 7.16, 3.95], [4.6, 2.13, 6.5], [1.08, 7.81, 1.5], [6.15, 6.02, 6.68], [6.26, 9.76, 8.48], [7.19, 3.5, 2.99]], "Ti": [[8.69, 9.69, 11.1], [3.14, 2.16, 3.61], [1.16, 4.02, 6.23], [7.0, 11.1, 2.02], [7.24, 6.58, 9.78], [0.04, 1.62, 3.96], [9.41, 4.32, 0.25], [0.24, 9.81, 3.61], [10.87, 2.2, 9.98], [9.21, 8.28, 7.51], [0.14, 0.01, 0.74], [2.26, 10.92, 5.95], [10.54, 0.92, 6.87], [3.78, 5.2, 5.17]]}}, "density": {"method": "The volume that VASP's r²SCAN+rVV10 gave after the learned potential's quench.", "known_error": "It was 4% from the measured density (root mean square) in 45 oxide glasses and dense films.", "g_per_cm3": 4.97}, "thermal_conductivity": {"method": "Calculated by the harmonic theory of Allen and Feldman, in r²SCAN+rVV10 without spin, by our plane-wave PAW DFT code. That relaxed the cell's atoms again at its volume, to 0.003 eV/Å, and found its force constants by perturbation theory, at 500 eV and Γ. They were interpolated to 4×4×4 wavevectors, with the long-ranged forces of the Born charges. A mode's diffusivity sums its couplings to the others by the heat flux, and we gave that sum's delta function a Gaussian's standard deviation of 1 meV, which is four spacings of the lower half of the modes. The modes have Bose–Einstein statistics, and the structure is frozen at every temperature. Anharmonicity, the long free paths of sound waves, any electrons' heat and a film's interfaces are left out.", "known_error": "It usually reads low, and it failed its check on films. For about 55 bulk oxide glasses at room temperature, it gave a median 0.8 of the measured value, and 0.65 to 1.1 for eight in ten. About a quarter of those were measured as diffusivities, which we multiplied by our own heat capacities. For 19 oxide and nitride films the median was 0.8 too, but that range was 0.5 to 1.6, and it predicted the changes between one laboratory's films no better than assuming none. In–Zn and In–Ga–Zn oxides read 0.45 to 0.75, and no oxide of Hf or Zr could be checked. Other temperatures are nearly unchecked, and the cold values can be much lower still, as Si₃N₄'s was at 100 K.", "at_300_k_w_per_m_k": 0.671, "along_x_y_and_z_at_300_k_w_per_m_k": [0.619, 0.598, 0.795], "by_temperature_w_per_m_k": {"100 K": 0.326, "150 K": 0.454, "200 K": 0.55, "250 K": 0.62, "300 K": 0.671, "400 K": 0.736, "500 K": 0.773, "600 K": 0.795}}, "dielectric_response": {"method": "Perturbation theory in r²SCAN+rVV10 by our DFT code, on a shifted 2×2×2 mesh, with the ions' part from the harmonic modes at Γ. One soft mode can dominate that part in a cell.", "known_error": "These weren't themselves checked against measurements. In 356 oxide cells both constants were a median 2% above those of a method in VASP, whose static constant erred by about 25% against measured oxides. That one was 1.6 to 1.8 times too high for five of nine films with much La or Zr, and only 0.4 to 0.6 of the four highest measured constants, those of Nb₂O₅, SrTa₂O₆, LaLuO₃ and a bismuth borate.", "electronic_dielectric_constant": 4.93, "static_dielectric_constant": 33.3, "mean_born_charges_e": {"O": -2.4, "Te": 4.47, "Ti": 5.27}}, "run_times": ["r²SCAN+rVV10 relaxation, perturbation theory with a field and Allen–Feldman sums in our DFT code (102 atoms): 595 s on 16 vCPUs (AMD EPYC)."]}